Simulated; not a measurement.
{"formula": "HfZr2Zn2", "space_group": "P4/mbm", "property": "relaxed structure and formation energy", "method": {"name": "r²SCAN", "program": "dft", "known_error": "On alloys and other crystals with few anions or none in our tests, it missed measured formation enthalpies by 0.05 eV per atom and volumes by 1.5% on average. Its competing phases and elements may have used any of our builds. Put on one zero, their energies agreed within 0.13 meV per atom in nine of ten, but about one magnetic run in fifty ended in another state."}, "notes": ["A learned potential took the relaxation's first steps, and DFT finished it. No distortion of lower symmetry was looked for, except any that an order of spins or orbitals brings, so the crystal may be unstable against one.", "The values with spin–orbit coupling rest on a further run, with no atom moved and the spins started along c. All the others leave it out.", "The hull is built from a list of measured and predicted phases of these elements, in the same method. Most of those were relaxed by a learned potential and then loosely by DFT, which in a few left the potential's cell as it was.", "In our tests the cohesive energies of 22 transition metals missed by 0.4 eV per atom on average, and a compound carries its elements' errors in proportion.", "The states at the Fermi level are averaged over about 0.1 eV.", "The formation energy is relative to hcp Hf, ω-Zr (lower in r²SCAN than its usual form) and hcp Zn.", "Our list of phases has no other structure of this formula, so none was compared."], "caution": "Some of these results are doubtful; see the notes after them.", "values": {"formation_energy_eV_per_atom": -0.184, "energy_above_hull_meV_per_atom": 75, "cohesive_energy_eV_per_atom": 4.32, "band_gap_eV": 0.0, "states_at_fermi_level_per_eV_per_atom": 1.23, "unenhanced_sommerfeld_coefficient_mJ_per_K2_per_mol_of_atoms": 2.89, "density_g_per_cm3": 8.36, "volume_Å3_per_atom": 19.52, "magnetic_order": "ferromagnetic", "kind_of_order_is_decided_in_this_method": false, "net_moment_μB_per_formula_unit": 0.91, "formation_energy_with_spin_orbit_eV_per_atom": -0.186, "band_gap_with_spin_orbit_eV": 0.0, "dimensions_of_bonding": 3, "is_polar": false, "nearest_neighbours_Å": {"Zn–Zn": 2.57, "Zr–Zn": 2.76, "Hf–Zn": 3.01}, "neighbours": {"Hf": "4 Zn at 3.01 Å, 8 Zr at 3.27 Å and 2 Hf at 3.41 Å", "Zr": "6 Zn (2 at 2.76 and 4 at 2.86 Å), 4 Hf at 3.27 Å and 2 Zr at 3.41 Å", "Zn": "1 Zn at 2.57 Å, 6 Zr (2 at 2.76 and 4 at 2.86 Å) and 2 Hf at 3.01 Å"}, "lowest_mixture_of_other_formulas": [{"formula": "ZrZn", "space_group": "Pm-3m", "share_of_atoms": 0.64, "formation_energy_eV_per_atom": -0.322, "structure_is_from": "the Materials Project"}, {"formula": "Hf2Zn", "space_group": "I4/mmm", "share_of_atoms": 0.24, "formation_energy_eV_per_atom": -0.202, "structure_is_from": "the Materials Project"}, {"formula": "HfZr2", "space_group": "P6/mmm", "share_of_atoms": 0.12, "formation_energy_eV_per_atom": -0.03, "structure_is_from": "OQMD"}], "energy_above_that_mixture_meV_per_atom": 75}, "structure": {"cell": {"a": 7.568, "c": 3.409}, "sites": [["Hf", "2a", 0, 0, 0], ["Zr", "4h", 0.1772, 0.6772, 0.5], ["Zn", "4g", 0.3797, 0.8797, 0]], "relaxed_in": "r²SCAN", "before_relaxation": {"source": "a calculated one from the Alexandria database", "space_group": "P4/mbm", "cell": {"a": 7.654, "c": 3.366}, "sites": [["Hf", "2a", 0, 0, 0], ["Zr", "4h", 0.1768, 0.6768, 0.5], ["Zn", "4g", 0.3788, 0.8788, 0]]}}, "notes_on_the_results": {"notes": ["The magnetic order is undecided, since the lowest states are too close to rank with confidence. DFT often gives a metal weak moments that the real one lacks, so this one's may not be real.", "Its states at the Fermi level have no value with spin–orbit coupling, since the ground state and the further runs with it and without it don't all have the same net moment, which may or may not be the coupling's doing."]}, "run_times": {"relaxation_and_ground_state": ["The learned potential PET-MAD, first guess at the structure, which DFT may not use (10 atoms): 18 s on 4 vCPUs (AMD EPYC).", "r²SCAN single point, 7 runs (10 atoms): from 12 s (160 k-points, light settings) to 39 s (300 k-points, spin-polarised, light settings) on 4 vCPUs (Intel Xeon), summing to 2.8 min.", "r²SCAN single point, 7 runs (spin-polarised): from 26 s (10 atoms, 450 k-points) to 96 s (40 atoms, 75 k-points, light settings) on 16 vCPUs, summing to 4.9 min.", "r²SCAN relaxation (10 atoms, 192 k-points, spin-polarised, 7 steps): 34 s on 16 vCPUs (Intel Xeon).", "r²SCAN single point with band energies (10 atoms, 450 k-points, bands at 138 k-points, spin-polarised): 41 s on 16 vCPUs (Intel Xeon).", "r²SCAN single point with density of states (10 atoms, 108 k-points, 864-point k-mesh for the density of states, spin-polarised): 48 s on 16 vCPUs (Intel Xeon).", "r²SCAN+SOC single point with density of states (10 atoms, 108 k-points, 864-point k-mesh for the density of states): 2.9 min on 16 vCPUs (AMD EPYC).", "Together these used 2.8 vCPU-hours."]}}